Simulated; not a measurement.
{"reaction": "[Co(NH₃)₂(H₂O)₄]³⁺ + e⁻ ⇌ [Co(NH₃)₂(H₂O)₄]²⁺", "what": "Reduction of Co(III) with 2 × ammonia, at a net charge of +3, to Co(II), with no proton", "ligand": {"name": "ammonia", "as_a_neutral_molecule": "NH₃", "SMILES_without_its_movable_protons,_and_with_its_donors_numbered": "[NH3:1]"}, "about": "An equilibrium in water at 25 °C and infinite dilution, of the sort that decides what wet etches, cleans and polishes dissolve and keep in solution. A complex here has one central atom, and is given in its lowest form found, with whatever number of bound waters that has. Ions and ligands are crossed to fill series, so many of these species would really precipitate, polymerise or react further, or form too slowly to be seen, and none of that is considered.", "series": ["Reduction of M(III) with 2 × ammonia, at a net charge of +3, to M(II), with no proton", "Reduction of Co(III) with 2 × L, at a net charge of +3, to Co(II), with no proton", "Reduction of Co(III) with n × ammonia, at a net charge of +3, to Co(II), with no proton", "Reduction of Co(III) with 2 × ammonia, at a net charge of q, to Co(II), with no proton"], "method": {"solvent": "There are two models of the water, both inside a continuum. The fuller one gives each solute 12 explicit outer waters, beyond any that are bound to its centre. The other has no outer waters. The continuum has no hydrogen bonds, and hydrates small or highly charged ions too weakly, so without outer waters a reaction that neutralises charge is often too favourable by many powers of ten.", "structures": "The learned potential OrbMol-v2, with a cheap continuum and corrections from DFT, searched the number of bound waters, the donors, the protons' places, the shape and the conformation. The lowest forms were then relaxed in B3LYP-D4 by PySCF, in C-PCM water with SMD's radii, with def2-SVP on H to F, def2-TZVP on heavier atoms (less the main groups' f functions), and diffuse functions on N, chalcogens and halogens. They were ranked by their free energy in ωB97M-V, the main method, less 8 kJ/mol for each bound water, which is our estimate of its gain from outer waters. The lowest was given outer waters, as were any close second and any likely form with one or two more bound waters, which may last only among outer ones. The lowest of those was then taken, by that method and the potential's vibrations, or by DFT's own where those were in doubt. It's used in every method. The model with no outer waters uses the form from which that cluster was begun, which needn't be its own lowest. Except under its clusters, a species is described below as it is with no outer waters.", "outer_waters": "The learned potential searched about 250 arrangements of the outer waters on that form, and B3LYP-D4 relaxed the whole of the likeliest cluster in which the solute keeps its protons and ligands. Its vibrations are from one-sided differences of DFT's forces, less the potential's estimate of their anharmonic error. A solute X has the chemical potential of X(H₂O)₁₂, less that of (H₂O)₁₂ at a twelfth of the liquid's concentration. One minimum so stands for the liquid's many arrangements. Bound waters may come off as it relaxes, which leaves more than 12 outer ones, and those further ones are subtracted at water's own chemical potential. The solute's conformation isn't searched again among the waters, so it may keep an inner hydrogen bond that they would really open. A free ligand, or an ion with only water's ligands, usually has the mean of two or three independent searches. Any CCSD(T) value with outer waters is ωB97M-V's, plus what CCSD(T) changes in the reaction without them, in which each proton is for this counted as H₃O⁺ less H₂O. There is none if a species has another form among the waters.", "free_energies": "All methods share the terms for nuclear motion: a rigid rotor with B3LYP-D4's unscaled harmonic vibrations, from differences of its forces, with Grimme's free-rotor entropy for modes under about 100 cm⁻¹. Small imaginary wavenumbers, which waters' nearly free turns often give, count as real. The terms include the spin's multiplicity and the symmetry number, which for a complex and its clusters is that of its donors on the nearest ideal polyhedron, halved if it's chiral and its ligand isn't. A linear complex has the whole molecule's, if that is larger. Other forms, conformers and orbital degeneracy aren't counted. Solutes are at 1 mol/L, and water is the pure liquid.", "stand_ins": "So it searched again, with a closed-shell element standing in for the centre, for the forms of [Co(NH₃)₂(H₂O)₄]³⁺. DFT relaxed both results with the real element, and the second was taken if it was clearly lower or a new form.", "energies": "Final energies are single points by PySCF, in the def2-TZVPD basis with density fitting, in SMD's continuum of water at 25 °C, with SMD18's radii for Br and I and at least 2 Å for each metal. Elements past Kr have def2's scalar-relativistic core potentials, and there is no other relativity, no spin–orbit coupling and no counterpoise correction. The second continuum is C-PCM, with 1.2 times the van der Waals radii (1.32 Å for H, and at least 2.4 Å for metals) and no surface tensions. The values in a vacuum are on the same structures. There most ions with two or more negative charges don't bind their last electrons, which only the basis holds in. Open shells are unrestricted. Several fillings of the centre's open shell were tried where its levels lie close. ", "water": "With outer waters, a water molecule's chemical potential is the step from (H₂O)₁₂ to (H₂O)₁₃, by the means of about 16 searches of each. Without them, it's that of one molecule in the continuum, at 55.34 mol/L.", "protons": "With outer waters, the proton's chemical potential is calculated, as the step from (H₂O)₁₂ to H⁺(H₂O)₁₂. Without them it isn't calculated: its hydration free energy is −1112.5 kJ/mol, which Tissandier and colleagues derived from measurements (as given by Kelly, Cramer and Truhlar, J. Phys. Chem. B 111, 408).", "electrons": "The electron is at the standard hydrogen electrode, with H₂ gas at 1 bar calculated in the same method.", "properties": "Charges, spins and Wiberg's bond orders are of ωB97M-V's orbitals in SMD, in intrinsic atomic orbitals that are built on the free atoms' Hartree–Fock orbitals. The frontier levels are that calculation's too, where the lowest empty one is often a diffuse state, and the dipole is about the centre of mass.", "tests": "Of 464 species that were searched again with twice the starts, 13 came out over 14 kJ/mol lower with outer waters, which is 2.5 powers of ten in a constant, and 13 as much higher. The largest fall was 25 kJ/mol. Of 925 searches of outer waters on ions that had several, 1 ended over 25 kJ/mol above their middle one, or the lower of two. Such a stray is left out, but wouldn't be noticed in a complex with a ligand, which nearly always has only one. In 189 reactions with no outer waters, ωB97M-V/def2-QZVPPD was 2.9 kJ/mol from the main method on average (4.2% of their free energies' mean size). In 189 reactions with no outer waters, ωB97M-V by Psi4 was 0.9 kJ/mol from the main method on average (1.3% of their free energies' mean size).", "runs": "The runs below include those on rival forms, whose warnings needn't apply to the forms that are used."}, "results": [{"model": "with 12 outer waters", "equation": "[Co(NH₃)₂(H₂O)₄]³⁺ + e⁻ ⇌ [Co(NH₃)₂(H₂O)₄]²⁺", "known_error": "Against 76 potentials that were measured, or follow from measured constants, ωB97M-V's values with 12 outer waters were 0.20 V off on average (34% of their mean size), with a mean error of +0.12. The other methods' average misses were: PBE0-D3(BJ) 0.19, r²SCAN-D4 0.31, CCSD(T) 0.08 (on 12). Between like-charged cases that differ only in the ion or the ligand, the 104 changes were off by 35% of their measured mean size, and 96% of the 83 of 0.2 V or more had the right sign. Within one oxidation state, the 46 changes were off by 14% of their measured mean size, and 100% of the 35 of 0.2 V or more had the right sign. The check of ωB97M-V, whose marks were 0.3 V, 50% and 85%, was passed. For the 11 with this case's charges, the mean error was +0.10, with a standard deviation of 0.11. For the 7 with this ion, the mean error was +0.07, with a standard deviation of 0.13. For the 5 with this ligand, the mean error was +0.09, with a standard deviation of 0.03.", "scatter": "Independent searches of one solute's outer waters scatter by about 6 kJ/mol, which here is a standard deviation of about 0.08 in the value.", "standard potential against the hydrogen electrode, in V": {"ωB97M-V": 1.34, "PBE0-D3(BJ)": 1.56, "r²SCAN-D4": 0.65}, "agreement": "The 3 methods agree in sign, and span 0.91, or 68% of ωB97M-V's value. They share the structures and the model of the water, whose errors aren't in that spread."}, {"model": "with no outer waters", "equation": "[Co(NH₃)₂(H₂O)₄]³⁺ + e⁻ ⇌ [Co(NH₃)₂(H₂O)₄]²⁺", "known_error": "Against 76 potentials that were measured, or follow from measured constants, ωB97M-V's values with no outer waters were 0.47 V off on average (83% of their mean size), with a mean error of +0.43. The other methods' average misses were: PBE0-D3(BJ) 0.36, r²SCAN-D4 0.27, LC-ωPBE-D3(BJ) 0.44, CCSD(T) 0.29 (on 12). Between like-charged cases that differ only in the ion or the ligand, the 104 changes were off by 29% of their measured mean size, and 99% of the 83 of 0.2 V or more had the right sign. Within one oxidation state, the 46 changes were off by 18% of their measured mean size, and 100% of the 35 of 0.2 V or more had the right sign. The check of ωB97M-V, whose marks were 0.3 V, 50% and 85%, was missed. For the 11 with this case's charges, the mean error was +0.71, with a standard deviation of 0.29. For the 7 with this ion, the mean error was +0.54, with a standard deviation of 0.31. For the 5 with this ligand, the mean error was +0.44, with a standard deviation of 0.12.", "standard potential against the hydrogen electrode, in V": {"ωB97M-V": 2.06, "PBE0-D3(BJ)": 2.05, "r²SCAN-D4": 1.23, "LC-ωPBE-D3(BJ)": 1.83}, "agreement": "The 4 methods agree in sign, and span 0.83, or 40% of ωB97M-V's value. They share the structures and the model of the water, whose errors aren't in that spread.", "in_another_continuum": {"ωB97M-V in C-PCM": 2.61}}], "free_energy's_parts_kJ_per_mol, with H₂ as the reductant": {"ωB97M-V energy in a vacuum": -125.6, "ωB97M-V SMD solvation": 1108.4, "the protons' cited hydration": -1112.5, "B3LYP-D4 nuclear motion, with spin and symmetry": -68.9, "total with no outer waters": -198.6, "ωB97M-V change to the model with outer waters": 69.5, "total with 12 outer waters": -129.1}, "species": [{"species": "[Co(NH₃)₂(H₂O)₄]³⁺", "spin": "singlet", "spins_tried": ["singlet", "quintet"], "coordination_number": 6, "shape": "octahedral", "opposite_each_other": ["H₂O and H₂O", "H₂O and NH₃", "H₂O and NH₃"], "bonds_to_the_centre": [{"donor": "NH₃", "B3LYP-D4_lengths_Å": [1.919, 1.921], "ωB97M-V_bond_orders": [0.52, 0.52]}, {"donor": "H₂O", "B3LYP-D4_lengths_Å": [1.928, 1.929, 1.964, 1.967], "ωB97M-V_bond_orders": [0.34, 0.34, 0.28, 0.28]}], "ωB97M-V_charges_e": {"Co": 1.44, "NH₃, on average": 0.36, "H₂O, on average": 0.21}, "most_positive_proton": {"on": "O", "ωB97M-V_charge_e": 0.457, "B3LYP-D4_bond_length_Å": 0.976}, "ωB97M-V_levels_eV": {"highest filled": -12.877, "lowest empty": -1.021}, "ωB97M-V_dipole_D": 3.41, "ωB97M-V_SMD_solvation_energy_kJ_per_mol": -1977.1, "B3LYP-D4_zero_point_energy_kJ_per_mol": 490.5, "symmetry_number": 2, "searched": {"relaxations by the learned potential": 1056, "constitutions ranked by DFT": 26, "forms that DFT began to relax": 36}, "other_forms": [{"form": "[Co(NH₃)₂(H₂O)₄]³⁺", "spin": "singlet", "shape": "octahedral", "donors": {"NH₃": 2, "H₂O": 4}, "free_energy_above_it_with_no_outer_waters_kJ_per_mol": {"ωB97M-V": -4.7, "PBE0-D3(BJ)": -4.7, "r²SCAN-D4": -4.6, "LC-ωPBE-D3(BJ)": -4.8}}], "B3LYP-D4_harmonic_wavenumbers_cm⁻¹": "90 100 115 153 182 195 223 236 248 261 297 299 312 315 336 413 424 452 500 528 543 587 615 669 725 785 806 822 828 853 865 926 962 1309 1331 1570 1572 1576 1582 1617 1634 1638 1655 3424 3429 3537 3538 3538 3542 3687 3692 3702 3708 3757 3758 3771 3776", "B3LYP-D4_atoms_Å": "Co 0.000 0.000 0.000; N -1.331 -0.477 -1.298; H -1.092 -0.128 -2.233; H -1.453 -1.494 -1.362; H -2.232 -0.067 -1.029; N 1.308 -1.007 -0.982; H 2.226 -0.966 -0.526; H 1.039 -1.995 -1.043; H 1.418 -0.645 -1.935; O 1.336 0.423 1.380; O 0.453 1.550 -1.055; O -1.362 1.028 0.972; O -0.414 -1.597 0.999; H 1.003 1.019 2.074; H 2.182 0.808 1.084; H -0.267 2.198 -1.169; H 1.210 2.056 -0.706; H -1.138 1.970 1.088; H -1.569 0.692 1.863; H 0.176 -1.699 1.769; H -1.323 -1.660 1.347", "its_clusters_with_outer_waters": [{"hydrogen_bonds_given_to_the_outer_waters": 12, "hydrogen_bonds_taken_from_them": 2, "ωB97M-V_charge_on_them_e": 0.78, "B3LYP-D4_bonds_to_the_centre_Å": {"NH₃": [1.932, 1.938], "H₂O": [1.925, 1.93, 1.965, 1.965]}, "ωB97M-V_chemical_potential_less_that_with_no_outer_waters_kJ_per_mol": -75.8}], "the_first_cluster's_B3LYP-D4_atoms_Å": "Co 0.000 0.000 0.000; N -1.467 -0.676 -1.070; H -1.612 -0.095 -1.905; H -1.338 -1.656 -1.357; H -2.330 -0.636 -0.522; N 1.100 -1.520 -0.458; H 1.758 -1.741 0.299; H 0.540 -2.361 -0.657; H 1.647 -1.300 -1.295; O 1.467 0.741 1.078; O 0.701 0.906 -1.553; O -1.102 1.564 0.445; O -0.705 -1.016 1.475; H 1.147 1.171 1.929; H 2.102 0.037 1.385; H -0.015 1.258 -2.165; H 1.307 1.657 -1.327; H -0.689 2.444 0.210; H -1.351 1.648 1.404; H -0.169 -1.003 2.318; H -1.647 -0.793 1.715; O 2.857 -1.349 1.994; H 2.275 -1.399 2.786; H 3.763 -1.252 2.325; O -3.243 -0.371 2.037; H -3.648 0.132 1.288; H -3.889 -1.040 2.313; O 2.331 2.819 -0.568; H 3.225 3.042 -0.871; H 2.427 2.211 0.193; O -2.117 3.973 -2.060; H -1.416 4.068 -1.377; H -2.945 3.894 -1.562; O -1.332 1.589 -3.050; H -1.680 2.472 -2.752; H -1.186 1.663 -4.005; O 0.720 1.676 3.424; H -0.243 1.873 3.412; H 1.184 2.442 3.842; O -1.974 1.841 3.001; H -2.555 1.049 2.935; H -2.565 2.602 3.100; O 2.124 3.719 4.578; H 1.636 4.214 5.255; H 2.424 4.395 3.949; O -0.100 3.961 -0.150; H -0.119 4.584 0.592; H 0.850 3.765 -0.321; O -3.919 1.385 0.031; H -2.967 1.599 -0.044; H -4.172 1.060 -0.846; O -0.843 -3.572 -1.334; H -0.648 -4.114 -2.114; H -1.297 -4.170 -0.720; O 0.763 -1.001 3.711; H 0.796 -0.023 3.856; H 0.397 -1.394 4.518"}, {"species": "[Co(NH₃)₂(H₂O)₄]²⁺", "spin": "quartet", "spins_tried": ["quartet"], "ωB97M-V_⟨S²⟩": 3.755, "coordination_number": 6, "shape": "octahedral", "opposite_each_other": ["H₂O and H₂O", "H₂O and NH₃", "H₂O and NH₃"], "bonds_to_the_centre": [{"donor": "NH₃", "B3LYP-D4_lengths_Å": [2.131, 2.133], "ωB97M-V_bond_orders": [0.22, 0.22]}, {"donor": "H₂O", "B3LYP-D4_lengths_Å": [2.155, 2.157, 2.16, 2.167], "ωB97M-V_bond_orders": [0.15, 0.14, 0.14, 0.14]}], "ωB97M-V_charges_e": {"Co": 1.41, "NH₃, on average": 0.13, "H₂O, on average": 0.08}, "ωB97M-V_spin_on_the_centre": 2.79, "most_positive_proton": {"on": "O", "ωB97M-V_charge_e": 0.433, "B3LYP-D4_bond_length_Å": 0.971}, "ωB97M-V_levels_eV": {"highest filled": -9.973, "lowest empty": 0.431}, "ωB97M-V_dipole_D": 3.7, "ωB97M-V_SMD_solvation_energy_kJ_per_mol": -868.7, "B3LYP-D4_zero_point_energy_kJ_per_mol": 456.5, "symmetry_number": 2, "searched": {"relaxations by the learned potential": 528, "constitutions ranked by DFT": 19, "forms that DFT began to relax": 18}, "other_forms": [{"form": "[Co(NH₃)₂(H₂O)₃]²⁺", "spin": "quartet", "shape": "trigonal bipyramidal", "donors": {"NH₃": 2, "H₂O": 3}, "free_energy_above_it_with_no_outer_waters_kJ_per_mol": {"ωB97M-V": 10.0, "PBE0-D3(BJ)": 5.5, "r²SCAN-D4": 9.9, "LC-ωPBE-D3(BJ)": 3.8}}, {"form": "[Co(NH₃)₂(H₂O)₂]²⁺", "spin": "quartet", "shape": "tetrahedral", "donors": {"NH₃": 2, "H₂O": 2}, "free_energy_above_it_with_no_outer_waters_kJ_per_mol": {"ωB97M-V": 20.9, "PBE0-D3(BJ)": 11.5, "r²SCAN-D4": 21.5, "LC-ωPBE-D3(BJ)": 7.8}}], "B3LYP-D4_harmonic_wavenumbers_cm⁻¹": "51i 33 88 95 113 124 133 136 138 143 154 159 166 178 207 234 240 294 318 345 366 369 383 395 425 506 531 538 554 559 581 591 605 1197 1202 1583 1584 1585 1586 1586 1587 1588 1591 3450 3451 3560 3562 3563 3564 3751 3753 3754 3754 3829 3830 3830 3830", "B3LYP-D4_atoms_Å": "Co 0.000 0.000 0.000; N 0.476 -2.076 -0.120; H 0.080 -2.501 -0.963; H 1.485 -2.240 -0.160; H 0.122 -2.619 0.671; N -0.612 -0.152 2.036; H -0.035 -0.793 2.586; H -0.574 0.754 2.510; H -1.577 -0.482 2.123; O 0.547 0.216 -2.078; O -2.059 -0.274 -0.616; O 2.007 0.534 0.577; O -0.438 2.112 -0.014; H 1.475 0.038 -2.300; H 0.347 1.078 -2.478; H -2.465 -1.114 -0.349; H -2.203 -0.215 -1.575; H 2.537 -0.167 0.990; H 2.566 0.899 -0.128; H 0.027 2.639 -0.684; H -1.378 2.327 -0.126", "its_clusters_with_outer_waters": [{"hydrogen_bonds_given_to_the_outer_waters": 10, "hydrogen_bonds_taken_from_them": 3, "ωB97M-V_charge_on_them_e": 0.43, "B3LYP-D4_bonds_to_the_centre_Å": {"NH₃": [2.138, 2.141], "H₂O": [2.135, 2.18, 2.187, 2.203]}, "ωB97M-V_chemical_potential_less_that_with_no_outer_waters_kJ_per_mol": -13.4}], "the_first_cluster's_B3LYP-D4_atoms_Å": "Co 0.000 0.000 0.000; N 0.202 -2.121 -0.211; H -0.704 -2.583 -0.313; H 0.758 -2.377 -1.029; H 0.657 -2.544 0.605; N -0.592 -0.100 2.052; H -0.842 -1.045 2.356; H 0.139 0.230 2.685; H -1.409 0.488 2.224; O 0.501 0.331 -2.103; O -2.137 -0.178 -0.503; O 2.101 0.122 0.360; O -0.245 2.163 0.122; H 1.170 -0.316 -2.452; H 0.873 1.233 -2.234; H -2.534 -0.938 0.003; H -2.221 -0.402 -1.458; H 2.377 -0.192 1.255; H 2.529 0.999 0.237; H 0.160 2.615 -0.654; H -1.207 2.397 0.134; O -3.150 -2.178 0.976; H -3.475 -2.932 0.461; H -2.483 -2.557 1.600; O -1.352 -3.204 2.771; H -1.579 -3.101 3.706; H -0.364 -3.166 2.730; O 1.352 -3.073 2.483; H 1.845 -2.246 2.708; H 1.871 -3.799 2.858; O 2.057 -1.598 -3.171; H 2.618 -2.076 -2.541; H 1.299 -2.204 -3.361; O 2.711 -0.733 2.877; H 3.647 -0.826 3.110; H 2.364 0.019 3.429; O 1.748 1.418 4.181; H 0.933 1.309 4.694; H 1.531 2.079 3.477; O -1.751 -0.711 -3.174; H -2.203 -0.261 -3.904; H -0.941 -0.179 -2.976; O 1.322 3.173 2.120; H 0.647 2.846 1.472; H 1.047 4.072 2.357; O 1.381 2.917 -1.945; H 1.431 3.683 -2.536; H 2.153 2.971 -1.333; O 3.140 2.681 0.118; H 4.075 2.899 0.249; H 2.656 3.021 0.907; O -0.254 -2.992 -3.723; H -0.488 -3.678 -3.079; H -0.882 -2.252 -3.549; O -2.942 2.324 0.216; H -2.858 1.391 -0.097; H -3.404 2.795 -0.494"}], "run_times": ["a search by a learned potential (OrbMol-v2, with a cheap continuum), with single points by B3LYP-D4 in C-PCM water in PySCF, 6 runs (3 to 24 atoms): 18 to 361 s each on 8 vCPUs (AMD EPYC).", "relaxation of the likeliest forms by B3LYP-D4 in C-PCM water, in PySCF, 7 runs (21 to 24 atoms): 280 to 1,622 s each on 8 vCPUs (AMD EPYC, Intel Xeon).", "a search by a learned potential (OrbMol-v2, with a cheap continuum), with single points and forces by B3LYP-D4 in C-PCM water in PySCF, 3 runs (21 to 24 atoms): 250 to 394 s each on 8 vCPUs (AMD EPYC, Intel Xeon).", "a search by a learned potential (OrbMol-v2, with a cheap continuum and a closed-shell stand-in for the centre), with single points and forces by B3LYP-D4 in C-PCM water in PySCF (21 atoms): 400 s on 8 vCPUs (AMD EPYC).", "relaxation of the likeliest forms by B3LYP-D4 in C-PCM water, in PySCF (3 atoms): 17 s on 4 vCPUs (AMD EPYC).", "vibrations by B3LYP-D4 in C-PCM water, in PySCF, 2 runs (2 to 3 atoms): 5 to 7 s each on 4 vCPUs (AMD EPYC).", "def2-TZVPD single points in PySCF, in four functionals in SMD water, and in ωB97M-V also in C-PCM and a vacuum, 15 runs (2 to 24 atoms): 5 to 894 s each on 4 vCPUs (AMD EPYC, Intel Xeon).", "vibrations by B3LYP-D4 in C-PCM water, in PySCF, 5 runs (15 to 21 atoms): 137 to 394 s each on 16 vCPUs (AMD EPYC).", "a search of outer waters by a learned potential (OrbMol-v2, with a cheap continuum), 3 runs (57 atoms): 1,000 to 1,259 s each on 32 vCPUs (AMD EPYC).", "relaxation with outer waters by B3LYP-D4 in C-PCM water, in PySCF, 3 runs (57 atoms): 878 to 1,110 s each on 16 vCPUs (AMD EPYC).", "def2-TZVPD single points in PySCF, in three functionals in SMD water, 3 runs (57 atoms): 1,420 to 1,730 s each on 16 vCPUs (AMD EPYC, Intel Xeon).", "vibrations with outer waters by B3LYP-D4 in C-PCM water, in PySCF, 5 runs (57 atoms): 2,104 to 3,020 s each on 32 vCPUs (AMD EPYC, Intel Xeon).", "relaxation by B3LYP-D4 in C-PCM water, in PySCF (2 atoms): 17 s on 4 vCPUs (AMD EPYC)."]}